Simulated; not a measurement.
{"formula": "MoF6", "space_group": "Pnma", "property": "band gap", "method": {"name": "HSE06, without phonons or spin–orbit coupling, but for the values that name the coupling", "program": "dft", "known_error": "In our tests on crystals of molecules or rare-gas atoms, HSE06's gap was 2 to 4.6 eV narrower than our G₀W₀'s and 3.8 narrower than one measured band gap, though 0.3 above one edge of absorption."}, "values": {"band_gap_eV": 5.85, "gap_type": "direct", "valence_top_at": "Γ", "conduction_bottom_at": "Γ", "least_direct_gap_eV": 5.85, "band_gap_with_spin_orbit_eV": 5.83}, "structure": {"cell": {"a": 9.173, "b": 8.395, "c": 4.865}, "sites": [["Mo", "4c", 0.1269, 0.25, 0.085], ["F", "4c", 0.0094, 0.25, 0.7813], ["F", "4c", 0.2437, 0.25, 0.3907], ["F", "8d", 0.0126, 0.0962, 0.2421], ["F", "8d", 0.2411, 0.0959, 0.9299]], "relaxed_in": "r²SCAN+rVV10", "starting_structure": "a measured one from the Crystallography Open Database"}, "ground_state": {"method": "r²SCAN+rVV10", "program": "dft", "energy_above_hull_meV_per_atom": 0, "band_gap_eV": 4.5, "magnetic_order": "none"}, "notes_on_the_results": {"notes": ["The gap with spin–orbit coupling is HSE06's, less the 0.02 eV that the coupling takes from the gap in r²SCAN on this structure.", "The remaining notes are on the crystal's structure and ground state.", "Its volume ends 6% smaller than in the measured structure from which it began. The calculation leaves out thermal and zero-point expansion."]}, "run_times": {"this_property": ["HSE06 single point with band energies (28 atoms, 16 k-points, bands at 4 k-points): 23 s on 16 vCPUs (AMD EPYC).", "r²SCAN single point (28 atoms, 24 k-points): 7 s on 4 vCPUs (AMD EPYC 9R45).", "r²SCAN single point (28 atoms, 108 k-points): 9 s on 16 vCPUs (AMD EPYC).", "r²SCAN single point with band energies (28 atoms, 24 k-points, bands at 54 k-points): 13 s on 16 vCPUs (AMD EPYC).", "r²SCAN single point with band energies (28 atoms, 24 k-points, bands at 4 k-points): 9 s on 4 vCPUs (AMD EPYC).", "r²SCAN+SOC single point with band energies (28 atoms, 24 k-points, with a search for the band edges over many further k-points): 20 s on 16 vCPUs (AMD EPYC).", "Together these used 18 vCPU-minutes.", "Of these, the runs added for a study of the band edges with spin–orbit coupling (methods run: r²SCAN, r²SCAN+SOC) used 12 vCPU-minutes.", "A calculation may also rest on runs that weren't added for it."]}}